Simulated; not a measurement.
{"formula": "Ba2CaReO6", "space_group": "P-1", "property": "electronic permittivity and Born charges", "method": {"name": "HSE06 perturbation theory, with the ions held, on the structure from r²SCAN, in its magnetic order", "program": "dft", "known_error": "In our tests of HSE06 on 15 magnetic insulators, beside four in which it gave no value or didn't finish, the electronic permittivity was typically 6% from the measured one, and no crystal's mean error was much over 10%, except in two compounds of Eu, whose values were 20 and 51% too high, but no tested crystal had a moment on a 4d or 5d metal."}, "notes": ["The indices and the reflectance, at normal incidence, hold well below the gap and above the vibrations, and the polarisability is by Clausius and Mossotti's relation. A single permittivity is a mean over directions, and the single index and the reflectance follow from the mean electronic permittivity. The principal indices are listed lowest first, and the birefringence is their spread.", "Tensors have x along a and y in the plane of a and b, and a Born tensor is that of the atom at its site's listed position, with a row for each direction of the field. An element's sites are numbered in the structure's order.", "The structure's stability wasn't tested in HSE06.", "The remaining notes are on the crystal's structure and ground state.", "The crystal's structure is within 0.1 Å of space group R-3.", "The ground state's two gaps alone don't show whether spin–orbit coupling has inverted the bands.", "The magnetic orders were compared without spin–orbit coupling, which is strong on Re, and can change which is lowest.", "r²SCAN can choose the wrong magnetic order, or give one to a crystal that really has none."], "caution": "Some of these results are doubtful; see the notes after them.", "structure": {"cell": {"a": 5.902, "b": 5.903, "c": 5.905, "alpha": 60.42, "beta": 60.38, "gamma": 60.36}, "sites": [["Ba", "2i", 0.2501, 0.2501, 0.2503], ["Ca", "1a", 0, 0, 0], ["Re", "1h", 0.5, 0.5, 0.5], ["O", "2i", 0.2517, 0.2912, 0.7331], ["O", "2i", 0.2704, 0.7508, 0.7061], ["O", "2i", 0.2903, 0.7276, 0.2528]], "relaxed_in": "r²SCAN", "starting_structure": "a measured one from the Crystallography Open Database"}, "values": {"electronic_permittivity": 4.77, "refractive_index": 2.18, "principal_refractive_indices": [2.139, 2.181, 2.231], "birefringence": 0.092, "reflectance_below_the_gap": 0.138, "electronic_polarisability_Å3_per_formula_unit": 19.5, "electronic_permittivity_tensor": [[4.92, 0.09, 0.03], [0.09, 4.81, 0.02], [0.03, 0.02, 4.58]], "born_charges_e": [{"site": "Ba", "mean": 2.75, "tensor": [[2.77, 0, 0.03], [0.02, 2.75, -0.04], [-0.01, 0.04, 2.75]]}, {"site": "Ca", "mean": 3.22, "tensor": [[3.24, 0.05, -0.01], [0, 3.21, 0.09], [0.05, -0.08, 3.21]]}, {"site": "Re", "mean": 6.6, "tensor": [[6.54, -0.06, -0.06], [-0.1, 6.63, 0.04], [0, -0.09, 6.62]]}, {"site": "O1", "mean": -2.55, "tensor": [[-3.07, -0.55, 1.01], [-0.55, -2.13, 0.48], [0.98, 0.5, -2.45]]}, {"site": "O2", "mean": -2.56, "tensor": [[-1.7, -0.06, -0.02], [-0.04, -3.52, -0.97], [-0.03, -0.96, -2.45]]}, {"site": "O3", "mean": -2.55, "tensor": [[-2.88, 0.62, -0.98], [0.63, -2.03, 0.47], [-0.97, 0.51, -2.76]]}]}, "ground_state": {"method": "r²SCAN", "program": "dft", "energy_above_hull_meV_per_atom": 0, "magnetic_order": "antiferromagnetic", "kind_of_order_is_decided_in_this_method": false}, "notes_on_the_results": {"notes": ["Where the gap without exact exchange is narrow or closed, as it is here, HSE06's electronic permittivity can be far off.", "Spin–orbit coupling may invert the bands, and these values, which leave it out, could then be far off.", "The remaining notes are on the crystal's structure and ground state.", "The crystal's relaxation began in space group I4/m with 10 atoms in the primitive cell, and didn't keep that symmetry.", "Without a U, the gap in r²SCAN of a compound with moments on an open d shell can be several times too narrow."]}, "run_times": {"this_property": ["HSE06 single point (20 atoms, 32 k-points, spin-polarised): 2.0 min on 16 vCPUs (Intel Xeon).", "HSE06 DFPT permittivity and Born charges with their ground state (20 atoms, 32 k-points, further k-points of its own for the field's response, spin-polarised): 21 min on 32 vCPUs (Intel Xeon).", "Together these used 12 vCPU-hours."]}}